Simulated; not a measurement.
{"formula": "CdF2", "space_group": "Fm-3m", "property": "relaxed structure and ground state", "method": {"name": "LAK", "program": "VASP 6.6.1", "in_general": "The crystal is relaxed with density functional theory in VASP, a plane-wave PAW code, using LAK, a meta-GGA functional, with spin. DFT starts from a learned potential's guess (PET-MAD or PET-OMat) where that lies near the starting structure, and from the starting structure too where the guess goes far. A few collinear magnetic orders are tried wherever a moment survives, and the relaxation keeps the starting symmetry unless such an order lowers it. All this is at 0 K, for perfectly ordered crystals, without zero-point energy, spin–orbit coupling, a Hubbard U or long-range dispersion forces. VASP gives the energies, forces and stresses, and our own optimiser moves the atoms and the cell, with the stress corrected for the finite cutoff."}, "structure": {"cell": {"a": 5.436}, "sites": [["Cd", "4a", 0, 0, 0], ["F", "8c", 0.25, 0.25, 0.25]], "relaxed_in": "LAK", "starting_structure": "a measured one from the Crystallography Open Database", "before_relaxation": {"space_group": "Fm-3m", "cell": {"a": 5.388}, "sites": [["Cd", "4a", 0, 0, 0], ["F", "8c", 0.25, 0.25, 0.25]]}}, "values": {"volume_Å3_per_atom": 13.39, "density_g_per_cm3": 6.22, "formation_energy_eV_per_atom": -2.719, "band_gap_eV": 3.73, "least_direct_gap_eV": 4.27, "magnetic_order": "none"}, "measured": ["Measured at an unlisted temperature: a = 5.388 Å (Wyckoff, Crystal Structures, volume 1, 1963; COD 9009006). The relaxed volume is 2.7% larger."], "notes_on_the_results": {"notes": ["Relaxed CdF₂: space group Fm-3m, 3 atoms in the primitive cell, 13.39 Å³ per atom, 6.22 g/cm³", "Neighbours: Cd has 8 F at 2.35 Å [CdF₈ cube]. F has 4 Cd at 2.35 Å. The shortest Cd–Cd distance is 3.84 Å.", "Formation energy: −2.719 eV per atom, from hcp Cd (space group P6_3/mmc) and F₂ molecules.", "Magnetism: no moments survive from a start with parallel spins.", "Band gap (LAK): 3.73 eV, indirect, from W to Γ. The least direct gap is 4.27 eV, at Γ."]}, "run_times": {"this_calculation": ["VASP, LAK single point, 2 runs (3 atoms): 21 s (5×5×5 k-mesh, spin-polarised, light settings) and 22 s (8×8×8 k-mesh) on 4 vCPUs (AMD EPYC).", "The learned potential PET-OMat, finite-difference Hessian to precondition DFT's relaxation (3 atoms): 10 s on 4 vCPUs (AMD EPYC).", "VASP, LAK relaxation (3 atoms, 5×5×5 k-mesh, 3 steps): 46 s on 4 vCPUs (AMD EPYC).", "VASP, LAK single point with band energies (3 atoms, 6×6×6 k-mesh, bands at 83 k-points): 50 s on 4 vCPUs (AMD EPYC).", "Together these used 9.9 vCPU-minutes."]}}